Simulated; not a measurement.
{"formula": "In3GaP4", "space_group": "P-43m", "property": "point defect", "of": {"defect": "C on P's site"}, "method": {"name": "HSE06 supercell at one k-point, with the atoms held where r²SCAN left them after a search in PBEsol, and corrected for its size", "program": "VASP 6.6.1, with our DFT code for the band gap and the permittivities, and pydefect 0.10.1 for the correction", "known_error": "Only two deep acceptors' levels were checked, which were 0.06 and 0.13 eV deeper than measured."}, "notes": ["Only the nearest neighbours are listed, so longer bonds may be left out.", "A shallow level's depth isn't the hybrid's own, since the model takes its mass and permittivity from the study in r²SCAN.", "The remaining notes are on the crystal's structure and ground state.", "The gap in r²SCAN is typically 20 to 30% too narrow, by our tests."], "caution": "Some of these results are doubtful; see the notes after them.", "values": {"host_band_gap_eV": 1.57, "stable_charges": [0, -1], "transition_levels": [{"charges": "0/-1", "above_valence_band_eV": 0.05, "below_conduction_band_eV": 1.52, "kind": "shallow acceptor"}]}, "structure": {"cell": {"a": 5.792}, "sites": [["In", "3c", 0, 0.5, 0.5], ["Ga", "1a", 0, 0, 0], ["P", "4e", 0.2388, 0.2388, 0.2388]], "relaxed_in": "r²SCAN", "starting_structure": "a calculated one from the Alexandria database"}, "ground_state": {"method": "r²SCAN", "program": "our DFT code", "energy_above_hull_meV_per_atom": 19, "magnetic_order": "none"}, "notes_on_the_results": {"notes": ["Charges from +3 to −1 were calculated, in a supercell of 48 atoms whose images lie 10.0 Å apart. There, at one mean-value k-point, away from Γ, VASP relaxed 15 defect structures with PBEsol, and then, with r²SCAN, the best at each charge that the defect held. A relaxation stops, often at its first step in the second functional, once it is predicted to gain under 4 meV more in the first or 8 meV in the second, and that gain is counted. One that runs out of steps may have up to 50 meV left. The size correction (after Kumagai and Oba) uses a static permittivity of 12.5.", "VASP then ran HSE06 on two of the defect's structures and on the perfect cell, with the atoms held. Those are the states that were stable in r²SCAN or might become so, and the hybrid hasn't tested any other charge. The valence-band top is the perfect cell's highest level, moved by r²SCAN's step from its k-point to the true top, and the gap of 1.6 eV is HSE06's by our DFT code.", "As the Fermi level rises through the gap, the defect's charge goes from 0 to −1. (0/−1) is shallow: no deeper state of its hole was found, and a hydrogen-like model with a calculated band mass of 0.6 free-electron masses binds it by roughly 0.051 eV. No positive state was found to be stable in the gap.", "Counting from the valence-band top, the study from r²SCAN's energies, in the same gap, has (0/−1) shallow, about 0.051 eV from the valence-band top by a hydrogen-like model.", "At a charge of −1, it has 1 Ga at 2.03 Å and 3 In at 2.23 Å, where P had 1 Ga at 2.40 Å and 3 In at 2.55 Å.", "In HSE06 some of the charge is in a band at a charge of 0, so that state is left out.", "These further numbers aren't settled. A state at a charge of 0 isn't counted, since some of the charge is in a band. If it is counted, then by HSE06's own states, at 0 and −1, (0/−1) lies 0.22 eV inside the valence band. The energy of so spread a hole depends on the cell. At its one k-point, the perfect crystal's highest filled level lies 0.55 eV below the valence-band top, and the hole gains up to 0.11 eV by exchange with itself."]}, "run_times": {"this_property": ["Our DFT code, r²SCAN single point (8 atoms, 54 k-points): 4 s on 4 vCPUs (Intel Xeon 6975P-C).", "Our DFT code, HSE06 single point with band energies (8 atoms, 5×5×5 k-mesh, bands at 2 k-points): 37 s on 16 vCPUs (AMD EPYC).", "Our DFT code, r²SCAN single point with band energies (8 atoms, 5×5×5 k-mesh, bands at 4 k-points): 7 s on 4 vCPUs (AMD EPYC).", "Our DFT code, r²SCAN DFPT Γ-point phonons, permittivity and Born charges with their ground state (8 atoms, 108 k-points, 500-point k-mesh for the density and further k-points of its own for the field's response): 28 s on 16 vCPUs (AMD EPYC).", "pydefect, finite-size charge corrections, 18 runs: 2 s each on 4 vCPUs (AMD EPYC), summing to 36 s.", "Its runs, timed or not, include those on the perfect crystal, and the semilocal search for the defect's structures."]}}